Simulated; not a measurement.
{"formula": "CdBeTe2", "space_group": "Cm", "property": "lattice thermal conductivity", "of": {"temperature_K": 300}, "method": {"name": "the phonons' Boltzmann equation with three-phonon, four-phonon and isotope scattering, and wave-like tunnelling between branches, on forces from r²SCAN+rVV10", "program": "The DFT code, phono3py 4.13 and FourPhonon 1.3, with our own scripts for the force constants", "known_error": "In our test of r²SCAN near 300 K on 44 crystals that are bonded in three dimensions, it lay typically 13% above single crystals' measured values and 50% above polycrystals', and one in ten was off by a factor of 2."}, "notes": ["Cd and Be are ordered here on sites with like surroundings, over which a real sample may mix them at random. The conductivity is the ordered model's. Scattering by disorder is left out, so the disordered alloy's may be several times lower, above all where it mixes unlike masses.", "The conductivity is a mean over directions, for the perfect lattice as it is at 0 K, whether or not that survives to this temperature.", "The force constants were fitted to the forces in 178 randomly displaced supercells, with Born charges found by perturbation theory with r²SCAN.", "The strongest bonds set the cubic forces' share, which says little of a loosely held atom.", "The carriers' medians are weighted by the heat that each mode carries, and that of the free path needn't be the product of the other two. These medians follow whichever modes still carry the heat, so more scattering can raise them.", "Branches are counted from the lowest at each wavevector.", "The phonons' mesh has 1,350 wavevectors, and a listed mode's share of the heat is that of all its equivalent wavevectors together. The modes nearest Γ also stand for the longer waves that the mesh misses, so their shares, and those of the lowest frequencies, depend on the mesh.", "Tunnelling between branches is in the conductivity, and is left out of the shares of the heat and of the medians.", "The grains' walls are taken to scatter every phonon. The values by axis within one grain include tunnelling.", "An element's sites are numbered in the order in which the structure lists them.", "Wavevectors q are in the reciprocal axes of the conventional cell.", "The values leave out spin–orbit coupling.", "The remaining notes are on the crystal's structure and ground state.", "The gap in r²SCAN+rVV10 is typically 20 to 30% too narrow, by our tests.", "With spin–orbit coupling a gap in r²SCAN+rVV10 is usually too narrow, so it needn't be nearer the real one than the gap without."], "structure": {"cell": {"a": 14.109, "b": 4.234, "c": 7.558, "beta": 98.94}, "sites": [["Cd", "2a", 0, 0, 0], ["Cd", "2a", 0.2404, 0, 0.7276], ["Be", "2a", 0.4896, 0, 0.4739], ["Be", "2a", 0.7484, 0, 0.2456], ["Te", "2a", 0.2011, 0, 0.0803], ["Te", "2a", 0.4409, 0, 0.7684], ["Te", "2a", 0.665, 0, 0.5077], ["Te", "2a", 0.9244, 0, 0.3226]], "relaxed_in": "r²SCAN+rVV10", "starting_structure": "a calculated one from the Alexandria database"}, "values": {"conductivity_W_per_m_K": 5.8, "conductivity_by_axis_W_per_m_K": {"a": 4.8, "b": 6.8, "c": 5.9}, "principal_conductivities_W_per_m_K": [4.7, 6.0, 6.8], "isotopically_pure_conductivity_W_per_m_K": 6.0, "conductivity_in_100_nm_grains_W_per_m_K": 2.9, "conductivity_by_axis_within_one_100_nm_grain_W_per_m_K": {"a": 1.9, "b": 4.0, "c": 2.9}, "frequency_below_which_heat_is_carried_in_100_nm_grains_cm-1": {"50%": 47, "90%": 109}, "percent_of_heat_by_the_lowest_three_branches_in_100_nm_grains": 48, "lattice_thermal_diffusivity_mm2_per_s": 4.3, "isochoric_heat_capacity_MJ_per_m3_K": 1.36, "heat_carriers": {"median_free_path_nm": 110, "median_speed_km_per_s": 1.8, "median_lifetime_ps": 58, "percent_of_heat_capacity_that_carries_half_the_heat": 0.92}, "frequency_below_which_heat_is_carried_cm-1": {"50%": 29, "90%": 85}, "percent_of_heat_by_frequency_cm-1": {"0 to 20": 31, "20 to 40": 34, "40 to 60": 15, "60 to 80": 8, "80 to 100": 5, "100 to 120": 3, "over 120": 4}, "percent_of_heat_by_branch": {"1": 25, "2": 26, "3": 17, "4": 6, "5": 5, "6": 4, "7 to 24": 16}, "modes_that_carry_the_most_heat": [{"branch": 2, "at": "q = (1/5, 0, 0)", "equivalent_wavevectors": 2, "frequency_cm-1": 9, "speed_km_per_s": 2.0, "lifetime_ps": 820, "percent_of_heat": 2.6}, {"branch": 3, "at": "q = (1/5, 0, 0)", "equivalent_wavevectors": 2, "frequency_cm-1": 19, "speed_km_per_s": 3.9, "lifetime_ps": 200, "percent_of_heat": 2.5}, {"branch": 3, "at": "q = (0, 0, 1/9)", "equivalent_wavevectors": 2, "frequency_cm-1": 20, "speed_km_per_s": 4.0, "lifetime_ps": 150, "percent_of_heat": 2.1}, {"branch": 1, "at": "q = (1/5, 1/15, 0)", "equivalent_wavevectors": 4, "frequency_cm-1": 13, "speed_km_per_s": 2.1, "lifetime_ps": 300, "percent_of_heat": 2.1}, {"branch": 3, "at": "q = (0, 1/15, 0)", "equivalent_wavevectors": 2, "frequency_cm-1": 20, "speed_km_per_s": 3.6, "lifetime_ps": 150, "percent_of_heat": 1.9}, {"branch": 2, "at": "q = (0, 0, 1/9)", "equivalent_wavevectors": 2, "frequency_cm-1": 11, "speed_km_per_s": 2.2, "lifetime_ps": 410, "percent_of_heat": 1.7}, {"branch": 1, "at": "q = (1/5, 0, 0)", "equivalent_wavevectors": 2, "frequency_cm-1": 9, "speed_km_per_s": 1.9, "lifetime_ps": 530, "percent_of_heat": 1.6}, {"branch": 2, "at": "q = (0, 1/15, 1/9)", "equivalent_wavevectors": 4, "frequency_cm-1": 16, "speed_km_per_s": 2.5, "lifetime_ps": 140, "percent_of_heat": 1.4}], "heat_capacity_weighted_anharmonic_linewidth_percent_of_frequency": 0.97, "cubic_forces_at_classical_thermal_displacements_percent_of_harmonic": 20, "four_phonon_percent_of_heat_carrying_phonons_scattering": 15, "tunnelling_percent_of_conductivity": 1}, "ground_state": {"method": "r²SCAN+rVV10", "program": "dft", "energy_above_hull_meV_per_atom": 38, "magnetic_order": "none"}, "notes_on_the_results": {"notes": ["The direction of the lowest principal value lies 7° from the normal to b and c.", "The conductivity would be 19% higher without four-phonon scattering, and 1% lower in the relaxation-time approximation.", "Our own correction for the longest sound waves, which phono3py's mesh samples poorly, gives 13% of the conductivity.", "By the fitted force constants, the lowest optical mode at Γ is 32 cm⁻¹, moving the atoms mostly along b, with 54% of its kinetic energy on Cd (31% on Cd1 and 22% on Cd2) and 46% on Te (25% on Te2 and 17% on Te3); and the lowest mode of the waves that double the cell, at the zone-boundary point q = (1, 0, 0), is 28 cm⁻¹, moving the atoms mostly along b, with 50% of its kinetic energy on Cd (50% on Cd1) and 49% on Te (44% on Te2). Under 40 cm⁻¹ the fit can be off by tens of cm⁻¹, and can hide a weak instability. A mode can be low because its atoms are heavy, so these shares needn't show which atom is held most loosely.", "A separate calculation of its harmonic spectrum, by frozen waves, found no imaginary mode at its own wavevectors.", "The remaining notes are on the crystal's structure and ground state.", "Another structure of this formula, one built by analogy in space group I-42d, lies 20 meV per atom below the crystal."]}, "run_times": {"this_property": ["Drawing of randomly displaced supercells: 2 s on 4 vCPUs (AMD EPYC).", "r²SCAN+rVV10 single point, 160 runs: from 7 s (32 atoms, 8 k-points) to 25 s (40 atoms, 6 k-points) on 16 vCPUs, summing to 30 min.", "r²SCAN+rVV10 single point, 22 runs: from 15 s (24 atoms, 2×2×2 k-mesh) to 21 s (32 atoms, 6 k-points) on 4 vCPUs (AMD EPYC), summing to 6.4 min.", "r²SCAN DFPT permittivity and Born charges with their ground state (8 atoms, 80 k-points, 300-point k-mesh for the density and further k-points of its own for the field's response): 65 s on 16 vCPUs (AMD EPYC).", "phono3py and FourPhonon, phonon Boltzmann transport with three-phonon scattering and randomly sampled four-phonon processes, after a fit of force constants to given forces (8 atoms, 1,350 three-phonon q-points): 4.9 min on 16 vCPUs (AMD EPYC).", "Together these used 10 vCPU-hours."]}}